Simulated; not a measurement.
{"formula": "Cs3Y2PaSe6", "space_group": "C2/m", "property": "magnetic ground state among collinear orders", "method": {"name": "r²SCAN+rVV10", "program": "dft", "known_error": "On compounds of Ce, Yb and the actinides in our tests, it told rightly whether a magnet has a net moment or is an antiferromagnet in 29 of 41, and gave moments to 30 of 43 that have no magnetic order. Its competing phases and elements may have used any of our builds. Put on one zero, their energies agreed within 0.13 meV per atom in nine of ten, but about one magnetic run in fifty ended in another state."}, "notes": ["The moments are spins alone, and a site's is that within a sphere whose radius is about 0.4 of its atom's shortest bond.", "The values with spin–orbit coupling rest on a further run, with no atom moved and the spins started along c. All the others leave it out.", "Few compounds of Pa have been made, so a missing competing phase is likelier than usual.", "A partly filled 5f shell has several states in r²SCAN, and a calculation can end in one that is up to 0.1 eV per atom above the lowest, with another gap and another ranking of the magnetic orders.", "The moments on protactinium are the spins alone, without the orbital moment, which opposes the spin and is usually as large or larger. The real moments on protactinium, and their order, may be quite different, or they may vanish.", "r²SCAN puts the filled 5f levels of protactinium too high and the empty ones too low, which can close a gap.", "r²SCAN+rVV10 can give a metal moments that are too large, or that the real one lacks, and can choose the wrong order."], "caution": "Some of these results are doubtful; see the notes after them.", "structure": {"cell": {"a": 7.313, "b": 12.662, "c": 8.692, "beta": 106.28}, "sites": [["Cs", "2a", 0, 0, 0], ["Cs", "4g", 0, 0.3332, 0], ["Y", "4h", 0, 0.1673, 0.5], ["Pa", "2d", 0, 0.5, 0.5], ["Se", "4i", 0.2277, 0, 0.6887], ["Se", "8j", 0.2307, 0.3328, 0.689]], "relaxed_in": "r²SCAN+rVV10", "starting_structure": "a calculated one from the Alexandria database"}, "values": {"magnetic_order": "antiferromagnetic", "kind_of_order_is_decided_in_this_method": true, "net_moment_μB_per_formula_unit": 0.0, "site_moments_μB": {"Y": [0.05, -0.05], "Pa": [1.18, -1.18]}, "with_spin_orbit": {"sizes_of_spin_moments_μB": {"Pa": 1.04}}, "without_it_on_the_same_k_points": {"sizes_of_spin_moments_μB": {"Pa": 1.19}}, "list_of_orders": [{"order": "the ground state's order (spins opposed in none of the Pa–Pa pairs at 7.31 Å and all at 8.69 Å)", "energy_meV_per_magnetic_atom": -3.9}, {"order": "parallel spins", "energy_meV_per_magnetic_atom": 0}, {"order": "spins opposed in 2/3 of the Pa–Pa pairs at 7.31 Å and all at 8.69 Å", "energy_meV_per_magnetic_atom": 0.8}, {"order": "spins opposed in 2/3 of the Pa–Pa pairs at 7.31 Å and none at 8.69 Å", "energy_meV_per_magnetic_atom": 2.8}]}, "ground_state": {"method": "r²SCAN+rVV10", "program": "dft", "energy_above_hull_meV_per_atom": 16}, "notes_on_the_results": {"notes": ["By their coarse meshes of k-points, the list's energies can be several meV off.", "Spins are parallel out to 7.31 Å, and opposed in all of the Pa–Pa pairs at 8.69 Å and in all at 9.66 Å. The spins form alternating (001) layers, 8.3 Å apart. With its spins parallel, the net moment is 1.60 μB per formula unit, which counts the spin outside the spheres too.", "This is the lowest state found from seven collinear starts. The list's distances and energies, per Pa, are from rougher runs with fewer k-points, on the structure relaxed from parallel spins. With the full k-points, and relaxed only where that promised a gain, this state lies 6.1 meV per Pa below parallel spins. Relaxing this order promised next to no gain, so its structure is the one to which the parallel start relaxed. The list leaves out further states, from +7.6 up."]}}